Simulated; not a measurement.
{"formula": "HfPd5As", "space_group": "P4/mmm", "property": "relaxed structure and formation energy", "method": {"name": "r²SCAN", "program": "dft", "known_error": "On alloys and other crystals with few anions or none in our tests, it missed measured formation enthalpies by 0.05 eV per atom and volumes by 1.5% on average. Its competing phases and elements may have used one too. Put on one zero, their energies agreed within 0.13 meV per atom in nine of ten, but about one magnetic run in fifty ended in another state."}, "notes": ["A learned potential took the relaxation's first steps, and DFT finished it. No distortion of lower symmetry was looked for, except any that an order of spins or orbitals brings, so the crystal may be unstable against one.", "The values with spin–orbit coupling rest on a further run, with no atom moved. All the others leave it out.", "The hull is built from a list of measured and predicted phases of these elements, in the same method. Most of those were relaxed by a learned potential and then loosely by DFT, which in a few left the potential's cell as it was.", "In our tests the cohesive energies of 22 transition metals missed by 0.4 eV per atom on average, and a compound carries its elements' errors in proportion.", "The states at the Fermi level are averaged over about 0.1 eV.", "A label such as Pd1 counts that element's sites, in the structure's order.", "The formation energy is relative to hcp Hf, fcc Pd (ferromagnetic in r²SCAN, unlike the real metal; the moments lower that metal by about 10 meV per Pd atom) and black As (not its usual form).", "Our list of phases has no other structure of this formula, so none was compared."], "structure": {"cell": {"a": 4.018, "c": 7.035}, "sites": [["Hf", "1a", 0, 0, 0], ["Pd", "1c", 0.5, 0.5, 0], ["Pd", "4i", 0, 0.5, 0.2804], ["As", "1d", 0.5, 0.5, 0.5]], "relaxed_in": "r²SCAN", "before_relaxation": {"source": "a calculated one from the Alexandria database", "space_group": "P4/mmm", "cell": {"a": 4.058, "c": 7.065}, "sites": [["Hf", "1a", 0, 0, 0], ["Pd", "1c", 0.5, 0.5, 0], ["Pd", "4i", 0, 0.5, 0.2805], ["As", "1d", 0.5, 0.5, 0.5]]}}, "values": {"formation_energy_eV_per_atom": -0.684, "energy_above_hull_meV_per_atom": 0, "cohesive_energy_eV_per_atom": 4.93, "band_gap_eV": 0.0, "states_at_fermi_level_per_eV_per_atom": 0.39, "unenhanced_sommerfeld_coefficient_mJ_per_K2_per_mol_of_atoms": 0.93, "density_g_per_cm3": 11.48, "volume_Å3_per_atom": 16.23, "magnetic_order": "none", "formation_energy_with_spin_orbit_eV_per_atom": -0.681, "band_gap_with_spin_orbit_eV": 0.0, "states_at_fermi_level_with_spin_orbit_per_eV_per_atom": 0.39, "dimensions_of_bonding": 3, "is_polar": false, "nearest_neighbours_Å": {"Pd–As": 2.53, "Hf–Pd": 2.82, "Pd–Pd": 2.82}, "neighbours": {"Hf": "12 Pd (8 at 2.82 and 4 at 2.84 Å) [cuboctahedron]", "Pd1": "8 Pd at 2.82 Å and 4 Hf at 2.84 Å [cuboctahedron]", "Pd2": "2 As at 2.53 Å (105° apart), 2 Hf at 2.82 Å and 7 Pd (2 at 2.82, 4 at 2.84 and 1 at 3.09 Å)", "As": "8 Pd at 2.53 Å [AsPd₈ cube]"}, "lowest_mixture_of_other_formulas": [{"formula": "HfPd7As2", "space_group": "I4/mmm", "share_of_atoms": 0.714, "formation_energy_eV_per_atom": -0.579, "structure_is_from": "Alexandria"}, {"formula": "HfPd3", "space_group": "P6_3/mmc", "share_of_atoms": 0.286, "formation_energy_eV_per_atom": -0.881, "structure_is_from": "the Materials Project"}], "energy_above_that_mixture_meV_per_atom": -19}, "notes_on_the_results": {"notes": ["The relaxed crystal is itself among the listed phases, one from Alexandria.", "No lower state came from starting with parallel spins."]}, "run_times": {"relaxation_and_ground_state": ["The learned potential PET-MAD, first guess at the structure, which DFT may not use (7 atoms): 14 s on 4 vCPUs (AMD EPYC).", "r²SCAN single point, 5 runs (7 atoms): from 6 s (294 k-points, light settings) to 22 s (720 k-points) on 4 vCPUs (AMD EPYC), summing to 57 s.", "r²SCAN relaxation (7 atoms, 384 k-points, 6 steps): 22 s on 4 vCPUs (AMD EPYC).", "r²SCAN single point with band energies (7 atoms, 384 k-points, bands at 175 k-points): 14 s on 4 vCPUs (AMD EPYC).", "r²SCAN single point with density of states (7 atoms, 196 k-points, 1,568-point k-mesh for the density of states): 12 s on 4 vCPUs (AMD EPYC).", "r²SCAN+SOC single point with density of states (7 atoms, 196 k-points, 1,568-point k-mesh for the density of states): 13 s on 16 vCPUs (AMD EPYC).", "Together these used 11 vCPU-minutes."]}}